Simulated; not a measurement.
{"formula": "Li6MnBr8", "space_group": "Fm-3m", "property": "refractive index and optical absorption", "method": {"name": "r²SCAN+U by independent particles, moved to HSE06's gap, without excitons, local fields, phonons or spin–orbit coupling", "program": "dft", "known_error": "We have no test on magnets, and in our tests on 54 other crystals with direct gaps over 1.2 eV, it missed the refractive index measured below the gap by 3% on average."}, "notes": ["In a magnet one shift for all transitions is crude, and those within an ion's own shell, which colour many such crystals, are missing.", "The onsets share the error of HSE06's gap. We have no test on such salts of divalent manganese, and in our tests on ten ionic halides without moments, to which it gave 4 to 6 eV, HSE06 was 1.1 to 2.6 eV narrower than the measured band gap.", "The remaining notes are on the crystal's structure and ground state.", "In our tests on five chlorides and bromides, the gap in r²SCAN with a U was up to 1.5 eV too narrow.", "r²SCAN+U can choose the wrong magnetic order, or give one to a crystal that really has none."], "caution": "Some of these results are doubtful; see the notes after them.", "values": {"refractive_index_at_long_wavelengths": 1.82, "electronic_permittivity": 3.31, "refractive_index_at_589_nm": 1.85, "abbe_number": 38, "onset_of_direct_absorption_at_1_per_μm_eV": 5.72, "onset_above_band_gap_eV": 0.72, "onset_of_direct_absorption_at_10_per_μm_eV": 6.4, "direct_absorption_at_589_nm_per_μm": 0, "efficiency_of_an_ideal_solar_cell_0.5_μm_thick_by_direct_absorption_percent": 0.0}, "structure": {"cell": {"a": 10.996}, "sites": [["Li", "24d", 0, 0.25, 0.25], ["Mn", "4a", 0, 0, 0], ["Br", "8c", 0.25, 0.25, 0.25], ["Br", "24e", 0.2451, 0, 0]], "relaxed_in": "r²SCAN+U (U = 1.7 eV on Mn)", "starting_structure": "a calculated one, made by putting other elements into a structure from the Materials Project or the Crystallography Open Database and relaxing it with the learned potential PET-OMat"}, "ground_state": {"method": "r²SCAN+U", "program": "dft", "energy_above_hull_meV_per_atom": 5, "magnetic_order": "antiferromagnetic"}, "notes_on_the_results": {"notes": ["Every transition is moved up by 0.76 eV, which makes the least direct gap 5.00 eV, as in HSE06. That is also its band gap.", "The transition across r²SCAN+U's least direct gap is forbidden or nearly so: its Kane energy 2|p|²/m is under 0.01 eV. The first transition at that point whose mean Kane energy is 1 eV or more lies 1.76 eV higher.", "Direct absorption that is under 1 per μm, but can still matter in a thick piece, begins at the least direct gap of 5.00 eV.", "Some polarisation reaches 1 per μm at 5.31 eV, but from 5.35 to 5.61 eV none does, and only at 5.75 eV do they all. In between, the strongest absorption falls back to 0.22 per μm, at 5.49 eV.", "Up to 12 eV, the mean ε₂, smoothed by 0.1 eV, has peaks of 8.5 at 9.2 eV and 6.9 at 10.3 eV.", "The order of its spins splits polarisations that the given structure makes alike, so the spread of the onsets is unsure, and the birefringence may owe something to that order.", "A weaker band lies below the main absorption, and the onset at 1 per μm may be either's.", "The remaining notes are on the crystal's structure and ground state.", "The spins lie 7.8 Å or more apart and hardly couple, so they would be paramagnetic at all but the lowest temperatures."]}, "run_times": {"this_property": ["HSE06 single point with band energies (30 atoms, 8 k-points, bands at 4 k-points, spin-polarised): 52 s on 16 vCPUs (Intel Xeon).", "r²SCAN+U single point with independent-particle optics (30 atoms, 64 k-points, 223 bands, k·p interpolation between the k-points, spin-polarised): 1.7 min on 16 vCPUs (Intel Xeon).", "r²SCAN+U single point with independent-particle optics (30 atoms, 64 k-points, 1 k-point for the optics, 74 empty bands, spin-polarised): 58 s on 16 vCPUs (Intel Xeon).", "Together these used 56 vCPU-minutes."]}}